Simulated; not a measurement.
{"formula": "CoIr3", "space_group": "P-6m2", "property": "Mössbauer parameters", "of": {"nucleus": "193Ir"}, "method": {"name": "r²SCAN", "program": "dft", "known_error": "These runs use the DFT code's usual PAW data, as the ground state did."}, "notes": ["The hyperfine field rests on the calculated magnetic order, leaves out its orbital and dipolar parts, which can be as large, and isn't given as a value. It has hardly been tested at this nucleus, and may be several times off.", "Spin–orbit coupling is left out, which can move the gradients at and beside Ir. In our tests it moved some heavy elements' by next to nothing, and Bi's in Bi₂Se₃ by over half.", "The gradients are those of the magnetic state, whose order, uneven filling of the orbitals or slight distortion can give a site a gradient or an asymmetry that the structure's symmetry forbids.", "The line was fitted to shifts from −2.26 to +0.26 mm/s, so one outside that range may be further off.", "The remaining notes are on the crystal's structure and ground state.", "r²SCAN puts the magnetic metals Cr, Fe and Co too low in energy beside many of their compounds, so one that has been made can seem unstable, most of all where that element is among its competing phases.", "r²SCAN can give a metal moments that are too large, or that the real one lacks, and can choose the wrong order."], "caution": "Some of these results are doubtful; see the notes after them.", "values": {"sites": {"Ir1": {"isomer_shift_mm_per_s": 0.04, "quadrupole_splitting_mm_per_s": 0.62, "Vzz_1e21_V_per_m2": 4.01, "asymmetry": 0, "Vzz_axis": "along c", "contact_hyperfine_field_T": null}, "Ir2": {"isomer_shift_mm_per_s": 0.27, "quadrupole_splitting_mm_per_s": -0.08, "contact_hyperfine_field_T": null}}, "mean_isomer_shift_mm_per_s": 0.19}, "structure": {"cell": {"a": 2.7, "c": 8.592}, "sites": [["Co", "1a", 0, 0, 0], ["Ir", "1b", 0, 0, 0.5], ["Ir", "2h", "1/3", "2/3", 0.2393]], "relaxed_in": "r²SCAN", "starting_structure": "a calculated one from the Alexandria database"}, "ground_state": {"method": "r²SCAN", "program": "dft", "energy_above_hull_meV_per_atom": 48, "magnetic_order": "antiferromagnetic", "kind_of_order_is_decided_in_this_method": false}, "notes_on_the_results": {"notes": ["The parameters are for atoms at rest. Velocities are for the γ ray of 73 keV. The splitting has the sign of eQVzz, for the ground level's tabulated quadrupole moment Q of +751 mb (Stone, IAEA, INDC(NDS)-0833, 2021). A site's number counts its element's sites in the structure's order.", "At Ir1, a coarser mesh of k-points changes the quadrupole splitting by 0.08 mm/s.", "At Ir1 the calculation gives a contact hyperfine field of zero.", "At Ir2, a coarser mesh of k-points changes the quadrupole splitting by 0.04 mm/s.", "So its gradient, in 10²¹ V/m², isn't given as a value: Vzz = −0.50 along c and η = 0.", "At Ir2 the calculation gives a contact hyperfine field of size 37.6 T.", "By Löwdin's projections in the DFT code, Ir1's d orbitals hold 7.87 electrons, and dxy + dx²−y² − (dxz + dyz)/2 − dz² is +0.02, with z along the axis of Vzz; Ir2's d orbitals hold 7.92 electrons, and dxy + dx²−y² − (dxz + dyz)/2 − dz² is −0.12, with z along the axis of Vzz. These counts move charge from anions to cations, so they compare only between sites with like neighbours, and to about 0.03 electron. A positive imbalance makes Vzz more positive, but uneven p orbitals, which aren't counted, often outweigh it.", "The isomer shift is against Ir metal, from the density at the nucleus by a straight line that is fitted to the measured shifts of 7 sites. So few sites make the known error itself unsure, and five of them are complex ions, which we calculated in salts of our own choice.", "The remaining notes are on the crystal's structure and ground state.", "Another structure of this formula, one built by analogy with a form of NiIr₃, in space group I4/mmm, lies 45 meV per atom below the crystal.", "The magnetic order is undecided, since the lowest states are too close to rank with confidence."]}, "run_times": {"this_property": ["r²SCAN single point with electric field gradients (8 atoms, 4,500 k-points, spin-polarised): 68 s on 16 vCPUs (Intel Xeon).", "r²SCAN single point with electric field gradients on a coarser k-mesh as a check (8 atoms, 2,116 k-points, spin-polarised): 6.1 min on 4 vCPUs (Intel Xeon).", "r²SCAN single point (8 atoms, 2,500 k-points, spin-polarised): 46 s on 16 vCPUs (AMD EPYC).", "Together these used 55 vCPU-minutes."]}}